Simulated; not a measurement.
{"formula": "LaNbN2", "space_group": "Pnma", "property": "Bader charges", "method": {"name": "r²SCAN, with Bader's analysis of the density", "program": "our DFT code", "known_error": "In our tests on over 100 crystals, our DFT code's and VASP's mean charges of an element differed by 0.01 e in the median, and by about 0.3 e at most, in perchlorates, where our DFT code's match a calculation with all the electrons."}, "notes": ["Sites are numbered by element in the order of the structure's list, and are given only where an element's atoms differ by 0.05 e or more.", "A Bader charge is not an oxidation state: in a salt it's usually smaller, and in an alloy it also counts how the atoms share the space.", "Our own script averages the atoms' charges, and gives any maximum of the density on a bond between two like atoms of a non-metal or metalloid to those atoms.", "Electrons between the atoms, as in an electride, count as an atom's unless the density has a maximum there."], "structure": {"cell": {"a": 5.901, "b": 3.451, "c": 11.101}, "sites": [["La", "4c", 0.0789, 0.25, 0.1375], ["Nb", "4c", 0.4235, 0.25, 0.8914], ["N", "4c", 0.1652, 0.25, 0.7517], ["N", "4c", 0.2119, 0.25, 0.4823]], "relaxed_in": "r²SCAN", "starting_structure": "a calculated one from the Alexandria database"}, "values": {"mean_charges_e": {"La": 1.62, "Nb": 1.82, "N": -1.72}, "charges_of_unlike_sites_e": {"N1": -1.69, "N2": -1.75}, "mean_basin_volumes_Å3": {"La": 18.4, "Nb": 12.7, "N": 12.7}}, "ground_state": {"method": "r²SCAN", "program": "our DFT code", "energy_above_hull_meV_per_atom": 11, "magnetic_order": "none"}, "run_times": {"this_property": ["Our DFT code, r²SCAN single point with Bader charges (16 atoms, 396 k-points): 16 s on 16 vCPUs (AMD EPYC)."]}}